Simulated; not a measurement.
{"material": "amorphous Zn₆₅Sn₂₂Al₁₃ oxide", "family": "amorphous oxide semiconductors", "design": {"base": "Zn", "second": "Al", "second_percent": 13, "third": "Sn", "third_percent": 22, "fourth": null, "fourth_percent": 0}, "nominal_atomic_percent": {"Al": 5.69, "O": 56.24, "Sn": 9.63, "Zn": 28.45}, "method": "One cell of this glass, which learned potentials quenched from the melt and DFT then relaxed. One cell's values scatter about the glass's. Springs kept the hot anions from pairing. So fast a quench leaves more disorder than a real glass has, and the composition may really crystallise or unmix. VASP then calculated the cells in r²SCAN+rVV10 at one k-point, without spin. A cell counts as relaxed if no force is over 0.15 eV/Å. A learned potential proposes how the ions follow a strain or a field, and directions in which it slides are pinned. That can leave one cell's modulus a fifth too high. The moduli are Voigt's averages, an upper bound. Neighbours are counted within 1.32 times the cation's usual distance to its three nearest anions, and their means are over the cations. The mean bond length averages each kind of bond's median. The formation energy is from the elements' crystals and molecules, whose runs had their own cutoff and k-meshes, with no correction. The electrons' responses are plain r²SCAN's. The spectrum is of independent electrons on a finer mesh, with the empty bands raised by HSE06's shift. Tauc's line is fitted where α is 30,000 to 200,000 per cm, and no gap is given where it ends well below the cells' lowest transitions. The index is at 633 nm, from ε∞ in a finite field, with that spectrum's dispersion.", "check_against_measurements": {"summary": "Against measurements on dense films and bulk glasses of oxides and oxynitrides, this method's mean error, and its root-mean-square error in a change, were: density 1% low and 5% (45 cases); Young's modulus 18% low and 21% (29 cases); index 1% high and 3% (34 cases); dielectric constant κ 3% low and 37% (76 cases); Tauc gap 13% low and 23% (31 cases, and 1 with no value). Over amorphous materials of all sorts, they were 1% high and 2% for 50 bond lengths, and 1% high and 13% for 53 coordination numbers. No formation energy or thermal conductivity was compared.", "properties": {"density": {"bar": "met", "least_change_taken_as_resolved": "12%"}, "Young's modulus": {"bar": "missed, with an error in a change of 21% (23% among films), against a bar of 11% and 64% for predicting no change", "least_change_taken_as_resolved": "26%"}, "refractive index": {"bar": "missed, with an error in a change of 4.1% among films, against a bar of 3.5% and 19% for predicting no change", "least_change_taken_as_resolved": "7%"}, "dielectric constant κ": {"bar": "missed, with an error in a change of 37% (45% among films), against a bar of 15% and 90% for predicting no change", "least_change_taken_as_resolved": "57%"}, "mean bond length": {"bar": "missed, with an error in a change of 2.7% among films, against a bar of 2% and 22% for predicting no change", "least_change_taken_as_resolved": "4%"}, "mean coordination number": {"bar": "missed, with an error in a change of 13% (15% among films), against a bar of 10% and 69% for predicting no change", "least_change_taken_as_resolved": "17%"}}}, "atoms_in_the_cell": {"Al": 6, "O": 59, "Sn": 10, "Zn": 30}, "density_g_per_cm3": 5.636, "youngs_modulus_gpa": 113.349, "mean_coordination": 4.63, "mean_bond_length_angstrom": 1.98, "formation_energy_ev_per_atom": -1.843, "bulk_modulus_gpa": 118.172, "shear_modulus_gpa": 42.29, "failures": [], "structure_from_the_learned_potential": {"cubic_cell_side_angstrom": 10.8, "positions_angstrom": {"Al": [[5.665, 10.042, 5.731], [10.756, 4.066, 6.046], [7.635, 5.062, 4.613], [7.992, 10.313, 10.154], [4.356, 2.098, 6.728], [4.272, 3.178, 0.937]], "O": [[1.459, 9.934, 1.397], [4.296, 3.738, 7.806], [6.625, 9.257, 10.52], [3.165, 1.301, 7.86], [6.51, 9.669, 7.243], [2.203, 8.682, 4.094], [6.584, 3.653, 4.195], [7.296, 6.217, 3.306], [2.952, 4.294, 0.443], [6.881, 5.605, 6.091], [6.723, 0.081, 4.574], [4.709, 2.255, 10.279], [3.623, 2.4, 2.402], [2.152, 0.686, 3.888], [7.555, 4.055, 9.106], [4.028, 5.978, 5.606], [7.449, 8.983, 2.787], [8.869, 10.542, 6.418], [9.253, 0.018, 0.518], [9.745, 3.061, 10.403], [1.353, 3.161, 9.316], [5.041, 7.28, 8.402], [9.87, 4.901, 7.526], [10.356, 7.851, 7.099], [9.338, 4.651, 4.842], [4.899, 7.163, 0.491], [3.796, 3.191, 5.335], [1.894, 7.31, 1.444], [8.307, 7.958, 5.38], [10.392, 7.069, 3.447], [8.574, 4.057, 1.903], [7.352, 1.314, 1.82], [10.081, 8.065, 1.161], [7.576, 6.452, 0.465], [0.687, 3.366, 4.465], [8.978, 9.359, 9.067], [6.17, 1.991, 6.896], [9.012, 1.884, 4.11], [10.079, 2.382, 6.968], [5.659, 4.128, 1.315], [0.954, 8.056, 9.301], [4.276, 0.331, 5.767], [4.291, 5.973, 3.008], [0.935, 0.29, 6.298], [7.798, 7.099, 8.411], [3.553, 9.653, 9.988], [7.525, 1.064, 9.413], [2.139, 1.373, 0.325], [0.637, 0.196, 8.992], [10.245, 5.979, 10.037], [5.148, 8.419, 5.16], [0.978, 5.726, 6.105], [0.035, 1.943, 1.934], [10.243, 10.085, 3.604], [2.385, 5.725, 8.42], [4.52, 10.305, 2.061], [1.538, 3.367, 6.761], [2.525, 8.945, 6.955], [0.541, 4.532, 1.792]], "Sn": [[2.505, 10.215, 5.417], [1.157, 1.728, 7.834], [6.417, 7.34, 9.869], [8.396, 8.694, 7.243], [0.88, 3.089, 0.441], [2.838, 0.553, 2.046], [0.6, 8.629, 2.739], [10.05, 3.505, 3.122], [0.456, 6.274, 8.222], [2.877, 4.81, 6.655]], "Zn": [[2.397, 2.634, 4.113], [6.917, 3.114, 2.307], [0.75, 9.413, 7.829], [0.252, 6.259, 1.076], [8.382, 1.913, 0.272], [3.132, 4.051, 9.326], [6.677, 7.82, 4.17], [7.152, 1.952, 4.991], [3.595, 7.345, 4.223], [7.478, 0.66, 7.507], [6.029, 5.958, 1.79], [8.635, 4.827, 10.779], [7.907, 5.306, 7.653], [4.849, 9.141, 0.61], [9.841, 7.975, 10.07], [3.519, 0.817, 9.699], [8.541, 7.434, 2.179], [6.053, 2.851, 8.968], [4.779, 4.515, 4.232], [3.737, 8.636, 8.333], [10.106, 0.97, 5.454], [10.307, 6.929, 5.305], [2.098, 8.56, 10.762], [3.322, 6.022, 1.308], [6.386, 10.628, 2.594], [9.301, 3.181, 8.534], [9.355, 0.618, 2.447], [5.496, 6.833, 6.603], [8.51, 9.722, 4.432], [0.32, 0.125, 0.059]]}}, "structure_relaxed_by_dft": {"cubic_cell_side_angstrom": 10.782, "positions_angstrom": {"Al": [[5.656, 10.035, 5.729], [10.734, 4.061, 6.033], [7.627, 5.064, 4.609], [7.968, 10.298, 10.147], [4.368, 2.104, 6.713], [4.265, 3.163, 0.938]], "O": [[1.443, 9.914, 1.396], [4.301, 3.739, 7.796], [6.612, 9.231, 10.501], [3.166, 1.315, 7.84], [6.5, 9.647, 7.234], [2.196, 8.676, 4.078], [6.587, 3.652, 4.193], [7.29, 6.203, 3.298], [2.943, 4.277, 0.446], [6.856, 5.6, 6.077], [6.721, 0.077, 4.572], [4.707, 2.222, 10.281], [3.616, 2.391, 2.402], [2.141, 0.685, 3.886], [7.547, 4.044, 9.102], [4.014, 5.99, 5.606], [7.414, 8.964, 2.765], [8.865, 10.523, 6.407], [9.224, 0.017, 0.525], [9.746, 3.035, 10.378], [1.359, 3.172, 9.29], [5.024, 7.233, 8.399], [9.853, 4.897, 7.51], [10.335, 7.841, 7.082], [9.324, 4.642, 4.838], [4.888, 7.141, 0.492], [3.798, 3.194, 5.326], [1.893, 7.29, 1.452], [8.276, 7.939, 5.365], [10.367, 7.045, 3.439], [8.566, 4.052, 1.886], [7.324, 1.324, 1.816], [10.066, 8.054, 1.153], [7.574, 6.442, 0.461], [0.688, 3.36, 4.457], [8.959, 9.36, 9.047], [6.179, 1.988, 6.889], [9.003, 1.875, 4.09], [10.059, 2.384, 6.94], [5.649, 4.126, 1.285], [0.958, 8.049, 9.28], [4.275, 0.349, 5.761], [4.302, 5.968, 3.014], [0.944, 0.293, 6.29], [7.788, 7.092, 8.399], [3.55, 9.619, 9.975], [7.495, 1.072, 9.41], [2.129, 1.368, 0.315], [0.627, 0.203, 8.974], [10.233, 5.968, 10.019], [5.126, 8.422, 5.147], [0.979, 5.716, 6.09], [0.054, 1.933, 1.937], [10.218, 10.062, 3.603], [2.389, 5.73, 8.41], [4.497, 10.275, 2.08], [1.532, 3.366, 6.741], [2.51, 8.921, 6.938], [0.545, 4.523, 1.788]], "Sn": [[2.514, 10.199, 5.408], [1.157, 1.732, 7.819], [6.403, 7.319, 9.854], [8.382, 8.676, 7.226], [0.89, 3.083, 0.434], [2.814, 0.546, 2.042], [0.595, 8.607, 2.737], [10.038, 3.497, 3.11], [0.458, 6.274, 8.205], [2.876, 4.805, 6.647]], "Zn": [[2.404, 2.636, 4.096], [6.898, 3.124, 2.308], [0.733, 9.414, 7.801], [0.25, 6.245, 1.072], [8.361, 1.931, 0.28], [3.148, 4.06, 9.316], [6.643, 7.802, 4.15], [7.153, 1.948, 4.984], [3.564, 7.331, 4.215], [7.491, 0.661, 7.502], [6.024, 5.95, 1.782], [8.634, 4.824, 10.756], [7.885, 5.296, 7.64], [4.846, 9.122, 0.626], [9.822, 7.975, 10.048], [3.513, 0.79, 9.668], [8.518, 7.423, 2.161], [6.061, 2.808, 8.987], [4.795, 4.532, 4.257], [3.686, 8.562, 8.337], [10.105, 0.954, 5.426], [10.283, 6.91, 5.296], [2.093, 8.543, 10.755], [3.322, 6.006, 1.32], [6.363, 10.622, 2.59], [9.294, 3.182, 8.515], [9.334, 0.611, 2.438], [5.487, 6.854, 6.588], [8.487, 9.699, 4.419], [0.31, 0.127, 0.059]]}}, "run_times": ["melt and quench on the learned potential PET-MAD-S 1.6 (with VASP's single points, to correct its pressure), 6 runs (98 to 105 atoms): 3,418 to 4,923 s each on 16 vCPUs (AMD EPYC, Intel Xeon).", "r²SCAN+rVV10 relaxation in VASP, 6 runs (98 to 105 atoms): 1,125 to 5,552 s each on 16 vCPUs (AMD EPYC, Intel Xeon).", "r²SCAN response to a field in VASP, 4 runs (98 to 103 atoms): 2,830 to 4,423 s each on 16 vCPUs (AMD EPYC).", "r²SCAN response to a field in VASP (again, by damped steps, as the Born charges had missed their sum rule), 2 runs (103 atoms): 7,591 to 9,135 s each on 16 vCPUs (AMD EPYC).", "r²SCAN+rVV10 force constants in VASP, 4 runs (98 to 103 atoms): 1,367 to 2,993 s each on 16 vCPUs (AMD EPYC, Intel Xeon).", "r²SCAN+rVV10 elastic constants in VASP, 6 runs (98 to 105 atoms): 2,758 to 3,957 s each on 16 vCPUs (AMD EPYC, Intel Xeon).", "HSE06 levels in VASP, 4 runs (98 to 103 atoms): 208 to 398 s each on 16 vCPUs (AMD EPYC, Intel Xeon).", "r²SCAN optical spectrum in VASP, 4 runs (98 to 103 atoms): 993 to 2,691 s each on 16 vCPUs (AMD EPYC, Intel Xeon)."]}